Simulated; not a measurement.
{"formula": "Ba6PdAu", "space_group": "P-31c", "property": "magnetic ground state among collinear orders", "method": {"name": "r²SCAN", "program": "dft", "known_error": "On metals with no moment on V to Ni or in an f shell in our tests, it told rightly whether a magnet has a net moment or is an antiferromagnet in 4 of 7, gave moments to 7 of 18 that have no magnetic order, and made weak magnets' moments several times too large. Its competing phases and elements may have used any of our builds. Put on one zero, their energies agreed within 0.13 meV per atom in nine of ten, but about one magnetic run in fifty ended in another state."}, "notes": ["The values with spin–orbit coupling rest on a further run, with no atom moved and the spins started along c. All the others leave it out.", "The polarisation is averaged over about 0.1 eV.", "r²SCAN can give a metal moments that are too large, or that the real one lacks, and can choose the wrong order."], "caution": "Some of these results are doubtful; see the notes after them.", "values": {"magnetic_order": "ferromagnetic", "kind_of_order_is_decided_in_this_method": false, "net_moment_μB_per_formula_unit": 0.44, "magnetisation_T": 0.012, "spin_polarisation_at_fermi_level_percent": 1, "with_spin_orbit": {"net_spin_moment_μB_per_formula_unit": 0.31}, "without_it_on_the_same_k_points": {"net_spin_moment_μB_per_formula_unit": 0.28}, "list_of_orders": [{"order": "parallel spins", "energy_meV_per_magnetic_atom": 0}, {"order": "no moments", "energy_meV_per_magnetic_atom": 42}]}, "structure": {"cell": {"a": 7.972, "c": 15.245}, "sites": [["Ba", "12i", 0.0054, 0.3276, 0.1226], ["Pd", "2b", 0, 0, 0], ["Au", "2c", "1/3", "2/3", 0.25]], "relaxed_in": "r²SCAN", "starting_structure": "a calculated one from the Alexandria database"}, "ground_state": {"method": "r²SCAN", "program": "dft", "energy_above_hull_meV_per_atom": 3}, "notes_on_the_results": {"notes": ["By their coarse meshes of k-points, the list's energies can be several meV off.", "The magnetic order is undecided, since no order with opposed spins was tried. The values are for parallel spins. The moment lies between the atoms.", "This is the lowest state found from two collinear starts. The list's distances and energies, per Au, are from rougher runs with fewer k-points, on the structure relaxed from parallel spins. With the two compared states relaxed and with the full k-points, the best other state lies 35 meV per Au higher. Most of the moment lies outside the spheres of the atoms that count as magnetic, so these energies aren't couplings between those atoms' spins.", "Its states at the Fermi level have no value with spin–orbit coupling, since the ground state and the further runs with it and without it don't all have the same net moment, which may or may not be the coupling's doing."]}}